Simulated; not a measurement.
{"formula": "Cu3Rh3S8", "space_group": "R-3m", "property": "orbital make-up of the electronic states", "method": {"name": "r²SCAN, with Löwdin's projections of the states", "program": "our DFT code", "known_error": "In our tests on 61 crystals, our DFT code and VASP agreed within 0.05 eV on a centre and 1 point on a share nine times in ten, but another choice of orbitals often changes a share by 10 to 60% of itself, and typically moves a centre by 0.1 eV, or by 0.3 for an early metal's d and 0.7 for a metal's p."}, "notes": ["Our DFT code projects the states on free atoms' orbitals, made orthogonal by Löwdin's method, and our own script averages over energy, so counts and shares are approximate.", "A shell's centre is the mean energy of the middle 80% of its filled states, over all its element's atoms, and its marks are the means around their 10% and 90% points. Its count includes its share of the bonds, so a formally empty shell has one too.", "Energies are from the Fermi level, and states are counted down to −12 eV, or −17 for S 3p. A shell may have gaps between its marks, so its centre is a mean and needn't be a level. Weight in a distant band can pull a mark far out, and the centre too.", "Densities of states are of both spins, and are converged to about 5%, except beside narrow peaks and in dips. Those at the Fermi level are averaged over about 0.1 eV, so beside a steep edge they take in its tail.", "The rest of the states lies in shells that aren't named, such as most elements' outer s, or in no orbital, as between the atoms. Most metals' empty p shells aren't projected on, so their neighbours' counts and shares take in part of that weight."], "structure": {"cell": {"a": 6.942, "c": 16.889}, "sites": [["Cu", "3a", 0, 0, 0], ["Cu", "6c", 0, 0, 0.3764], ["Rh", "9d", 0.5, 0, 0.5], ["S", "6c", 0, 0, 0.2407], ["S", "18h", 0.1551, 0.8449, 0.0866]], "relaxed_in": "r²SCAN", "starting_structure": "a calculated one from the Alexandria database"}, "values": {"filled_shells": {"Cu 3d": {"electrons_per_atom": 9.5, "centre_eV": -2.93, "lower_mark_eV": -4.7, "upper_mark_eV": -1.4}, "Rh 4d": {"electrons_per_atom": 7.8, "centre_eV": -2.89, "lower_mark_eV": -5.6, "upper_mark_eV": -0.8}, "S 3p": {"electrons_per_atom": 4.5, "centre_eV": -3.8, "lower_mark_eV": -6.1, "upper_mark_eV": -0.7}}, "states_at_the_fermi_level_per_eV_per_atom": 0.88, "mean_states_per_eV_per_atom_in_ranges_from_the_fermi_level": {"−1.5 to 0 eV": 0.79, "−0.3 to 0 eV": 0.79, "0 to 0.3 eV": 0.59, "0 to 1.5 eV": 0.22}, "shares_at_the_fermi_level_percent": {"S 3p": 59, "Rh 4d": 20, "Cu 3d": 17, "the rest": 4}, "states_at_the_fermi_level_per_eV_per_atom_of_its_element": {"Cu 3d": 0.71, "Rh 4d": 0.82, "S 3p": 0.91}}, "ground_state": {"method": "r²SCAN", "program": "our DFT code", "energy_above_hull_meV_per_atom": 37, "magnetic_order": "none"}, "notes_on_the_results": {"notes": ["Within 1.5 eV of the Fermi level the density of states, per eV and atom and averaged over about 0.1 eV, is highest (1.22) at −1.40 eV. Unaveraged, it is under 0.002, as in a gap or a very light band, from about +0.87 to +1.17 eV."]}, "run_times": {"this_property": ["Our DFT code, r²SCAN single point with density of states (14 atoms, 7×7×7 k-mesh, 12×12×12 k-mesh for the density of states): 36 s on 16 vCPUs (Intel Xeon)."]}}